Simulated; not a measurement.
{"formula": "AsSeI", "space_group": "P2_1/c", "property": "relaxed structure and ground state", "method": {"name": "r²SCAN+D3", "program": "dft", "in_general": "The crystal is relaxed with density functional theory in a plane-wave PAW code, using r²SCAN+D3, with spin. That is r²SCAN, a meta-GGA functional, with the D3(BJ) correction for dispersion forces. DFT starts from a learned potential's guess (PET-MAD or PET-OMat) where that lies near the starting structure, and from the starting structure too where the guess goes far. A few collinear magnetic orders are tried wherever a moment survives, and the relaxation keeps the starting symmetry unless such an order lowers it. All this is at 0 K, for perfectly ordered crystals, without zero-point energy, spin–orbit coupling or a Hubbard U. D3 adds an attraction between pairs of atoms, whose strength goes by their elements and their numbers of neighbours. It is used with Becke–Johnson damping and without its three-body term. D4 has one, but its pair terms differ too, since they depend on charges and have other fitted numbers. In the binding between layers, chains or molecules, that difference outweighed the triples in about half of 38 crystals that we compared. For some elements the pairs' strength can change abruptly with the number of neighbours, which put steps of up to 75 meV per atom in the energies of their measured crystals as we scaled the cells. Such steps turned up with Cr, Mn, Fe, Co, Ni, Ge, Mo, Tc, Ru, Pd, In, Sn, W, Re, Tl and Pb, though seldom with some of them.", "caveats": ["Spin–orbit coupling, which is left out, may narrow this gap. In our tests on 207 iodides, pooled over methods from PBE and r²SCAN to hybrids and G₀W₀, it took 0.2 eV off the gap in the median, and up to 0.5."]}, "values": {"volume_Å3_per_atom": 30.38, "density_g_per_cm3": 5.12, "formation_energy_eV_per_atom": -0.179, "band_gap_eV": 1.63, "least_direct_gap_eV": 1.71, "magnetic_order": "none"}, "structure": {"cell": {"a": 8.944, "b": 4.127, "c": 13.021, "beta": 130.67}, "sites": [["As", "4e", 0.2193, 0.1361, 0.3617], ["Se", "4e", 0.0878, 0.5495, 0.1857], ["I", "4e", 0.3587, -0.0044, 0.081]], "relaxed_in": "r²SCAN+D3", "starting_structure": "a measured one from the Crystallography Open Database", "before_relaxation": {"space_group": "P2_1/c", "cell": {"a": 8.839, "b": 4.189, "c": 12.729, "beta": 129.99}, "sites": [["As", "4e", 0.2187, 0.1378, 0.3608], ["Se", "4e", 0.0844, 0.5389, 0.1814], ["I", "4e", 0.3577, 0.0106, 0.0819]]}}, "measured": ["Measured at an unlisted temperature: a = 8.839 Å, b = 4.189 Å, c = 12.729 Å and β = 129.99° (Doklady Akademii Nauk SSSR 251, 1396, 1980; COD 1530126). The relaxed volume is 0.9% larger. In the measured cell, the relaxed fractional coordinates put every atom within 0.07 Å of its measured place."], "notes_on_the_results": {"notes": ["Relaxed AsSeI: space group P2_1/c, 12 atoms in the primitive cell, 30.38 Å³ per atom, 5.12 g/cm³", "Neighbours: As has 2 Se at 2.42 and 2.46 Å (95° apart) and 1 I at 2.72 Å [AsSe₂I trigonal pyramid]. Se has 2 As at 2.42 and 2.46 Å (97° apart). I has 1 As at 2.72 Å.", "The strongest bonds, judged by their lengths, form chains, and the shortest contact between those is As–I at 3.65 Å.", "Formation energy: −0.179 eV per atom, from grey As (space group R-3m), trigonal Se (space group P3_121) and solid I₂ (space group Cmce).", "Magnetism: no moments survive from a start with parallel spins.", "Band gap (r²SCAN+D3): 1.63 eV, indirect, from Γ to the zone-boundary point k = (0.5, 0, 0). The least direct gap is 1.71 eV, at the zone-boundary point k = (0.5, 0, 0). Spin–orbit coupling, which is left out, may narrow this gap. In our tests on 207 iodides, pooled over methods from PBE and r²SCAN to hybrids and G₀W₀, it took 0.2 eV off the gap in the median, and up to 0.5. Here k is in the reciprocal axes of the conventional cell."]}, "run_times": {"this_calculation": ["r²SCAN+D3 single point (12 atoms, 24 k-points, spin-polarised): 57 s on 4 vCPUs (Intel Xeon).", "r²SCAN+D3 relaxation (12 atoms, 24 k-points, 17 steps): 3.9 min on 4 vCPUs (Intel Xeon).", "r²SCAN+D3 relaxation (12 atoms, 108 k-points, 5 steps): 28 s on 16 vCPUs (AMD EPYC).", "r²SCAN+D3 single point with band energies (12 atoms, 30 k-points, bands at 85 k-points): 14 s on 16 vCPUs (AMD EPYC).", "r²SCAN+D3 single point with band energies (12 atoms, 30 k-points, bands at 22 k-points): 27 s on 4 vCPUs (Intel Xeon).", "s-dftd3, D3 dispersion energies at several volumes (12 atoms): 1 s on 4 vCPUs (AMD EPYC).", "Together these used 33 vCPU-minutes."]}}